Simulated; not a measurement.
{"formula": "K3LiP2O7", "space_group": "C222_1", "property": "quasiparticle band gap", "method": {"name": "G₀W₀ from r²SCAN, without phonons or spin–orbit coupling", "program": "dft", "known_error": "In our tests on 11 crystals to which it gave over 7 eV, G₀W₀ from r²SCAN missed the measured band gap by 0.45 eV on average and by up to 0.9, and was too wide in all five oxides and too narrow in three of four fluorides."}, "notes": ["Excitons absorb light below this gap: by some tens of meV in a covalent semiconductor, by up to several tenths of an eV in an oxide, and by 1 to 4 eV where molecular ions or separate groups, such as NO₂⁻ or VO₄³⁻, hold them.", "The DFT code gives the quasiparticle levels, and our own scripts extrapolate them in plane waves and k-points and interpolate them onto a denser mesh of k-points.", "Coordinates of k are in the reciprocal axes of the conventional cell."], "caution": "Some of these results are doubtful; see the notes after them.", "structure": {"cell": {"a": 6.051, "b": 9.304, "c": 13.319}, "sites": [["K", "4a", 0.1345, 0, 0], ["K", "8c", 0.1201, 0.3437, 0.1234], ["Li", "4b", 0, 0.9892, 0.25], ["P", "8c", 0.134, 0.3078, 0.8447], ["O", "4b", 0, 0.6223, 0.25], ["O", "8c", 0.0192, 0.3235, 0.5659], ["O", "8c", 0.1577, 0.1001, 0.3523], ["O", "8c", 0.1865, 0.1521, 0.8187]], "relaxed_in": "r²SCAN", "starting_structure": "a calculated one from the Materials Project"}, "values": {"band_gap_eV": 8.7, "gap_type": "direct, or nearly so", "valence_top_at": "Γ", "conduction_bottom_at": "Γ", "least_direct_gap_eV": 8.7, "numerical_error_eV": 0.1, "quasiparticle_weight_at_valence_top": 0.81, "quasiparticle_weight_at_conduction_bottom": 0.88, "gap_between_the_same_states_in_r²SCAN_eV": 5.81, "gap_between_the_same_states_with_bare_exchange_eV": 15.3}, "ground_state": {"method": "r²SCAN", "program": "dft", "energy_above_hull_meV_per_atom": 0, "band_gap_eV": 5.79, "magnetic_order": "none"}, "notes_on_the_results": {"notes": ["Other k-points, in another valley or along a flat band, lie so near an edge in energy that whether the gap is direct is too close to tell. Taken at face value, the valence band is about as high at a point near k = (0.27, 0, 0) as at Γ.", "In r²SCAN the valence-band top is at a point near k = (0.33, 0, 0), where G₀W₀'s band is too near its own top to tell which is higher.", "On 16 k-points, with the screening and the empty bands cut off at 100 eV, G₀W₀'s gap is an unconverged 8.06 eV. Extrapolating the mesh, from 9 and 16 points, changes that by −0.01 eV. Extrapolating the basis, by runs with harder PAW files and cutoffs of up to 260 eV on a coarser mesh, and by a remainder that is fitted to higher cutoffs in small cells, changes it by +0.64 eV. The numerical error is about ±0.10 eV, mostly from the basis.", "Leaving out phonons usually makes so wide a gap wider than the real one, but G₀W₀ itself can fall short here, and the two errors then partly cancel: against measured gaps with the phonons' narrowing removed, G₀W₀ from r²SCAN was 0.3 eV too narrow in MgO and 0.9 in LiF."]}, "run_times": {"this_property": ["G₀W₀@r²SCAN quasiparticle energies with their ground state, 3 runs (26 atoms): from 77 s (4 k-points, 933 bands, 100 eV screening cutoff) to 3.2 min (9 k-points, 933 bands, 100 eV screening cutoff) on 4 vCPUs (Intel Xeon), summing to 6.7 min.", "G₀W₀@r²SCAN quasiparticle energies with their ground state, 2 runs (26 atoms): 72 s (4 k-points, 1,886 bands, 165 eV screening cutoff) and 3.7 min (16 k-points, 933 bands, 100 eV screening cutoff) on 16 vCPUs (Intel Xeon).", "G₀W₀@r²SCAN quasiparticle energies with their ground state (26 atoms, 4 k-points, 3,651 bands, 260 eV screening cutoff): 76 s on 60 vCPUs (Intel Xeon).", "r²SCAN single point with band energies (26 atoms, 24 k-points, bands at 7 k-points): 20 s on 4 vCPUs (Intel Xeon).", "Together these used 3.0 vCPU-hours."]}}